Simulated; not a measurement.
{"formula": "SrCaPd4Sn2", "space_group": "P-6m2", "property": "Bader charges", "method": {"name": "r²SCAN, with Bader's analysis of the density", "program": "our DFT code", "known_error": "In our tests on over 100 crystals, our DFT code's and VASP's mean charges of an element differed by 0.01 e in the median, and by about 0.3 e at most, in perchlorates, where our DFT code's match a calculation with all the electrons."}, "notes": ["A Bader charge is not an oxidation state: in a salt it's usually smaller, and in an alloy it also counts how the atoms share the space.", "Our own script averages the atoms' charges, and gives any maximum of the density on a bond between two like atoms of a non-metal or metalloid to those atoms.", "Electrons between the atoms, as in an electride, count as an atom's unless the density has a maximum there.", "The values leave out spin–orbit coupling."], "values": {"mean_charges_e": {"Sr": 1.41, "Ca": 1.42, "Pd": -0.79, "Sn": 0.17}, "mean_basin_volumes_Å3": {"Sr": 19.8, "Ca": 13.8, "Pd": 23.6, "Sn": 25.2}}, "structure": {"cell": {"a": 4.592, "c": 9.77}, "sites": [["Sr", "1a", 0, 0, 0], ["Ca", "1d", "1/3", "2/3", 0.5], ["Pd", "2g", 0, 0, 0.3223], ["Pd", "2h", "1/3", "2/3", 0.2043], ["Sn", "2i", "2/3", "1/3", 0.2635]], "relaxed_in": "r²SCAN", "starting_structure": "a calculated one from the Open Quantum Materials Database"}, "ground_state": {"method": "r²SCAN", "program": "our DFT code", "energy_above_hull_meV_per_atom": 20, "magnetic_order": "none"}, "run_times": {"this_property": ["Our DFT code, r²SCAN single point with Bader charges (8 atoms, 605 k-points): 23 s on 4 vCPUs (AMD EPYC)."]}}